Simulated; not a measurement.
{"step": "CHNHC* → CHNC* + H*", "face": "Ru(10-11)", "about": "Part of a network of reactions for the thermal atomic layer deposition of Ru on itself. The slab was cut from the crystal at rev-vdW-DF2's lattice (a = 2.711, c = 4.276 Å), and is 6.5 Å thick, with its lowest 50% of atoms held. In rev-vdW-DF2 its surface energy is 10% above that of the lowest face that was tried, (0001). In rev-vdW-DF2's tests of this slab with Cl, CO and an adatom, a finer k-mesh than the energies' moved an energy of adsorption by up to 0.02 eV (1.0%), a wider cell (where the site was the same) by 0.008 eV (0.4%), and more held layers by 0.09 eV (4.8%), where the percentages are of those energies' mean size.", "method": "Plane-wave PAW DFT in our DFT code. rev-vdW-DF2 made the structures and vibrations, from starts that learned potentials proposed, and r²SCAN+rVV10, optB88-vdW and RPBE are single points on those structures. optB88-vdW is close kin to rev-vdW-DF2, so their agreement shows little, and RPBE has no dispersion, so it binds large fragments too weakly. A star marks what is adsorbed. Each fragment is alone in its cell on a clean face, where a film that grows is crowded and rough. Energies are electronic, with no zero-point energy unless they say so. The slab is Ru56, with its lowest 28 atoms held, in a cell of 0.93 nm² by 22.5 Å, with a dipole correction. Its k-mesh is 2×2 shifted for structures and 3×3 for energies, which are extrapolated from a Gaussian smearing of 0.2 eV. Each energy had a search for lower electronic states. rev-vdW-DF2's also tested for a magnet, and the other methods have spin only where it found one. Wavenumbers are with the slab held still, so by the reduced mass the stretch of a bond to one of its atoms is too low, by up to about half where that atom is much the lighter. Reactants and products are each at their lowest found, and apart, from runs that aren't among those timed here. Atoms count as bonded within 1.22 times the sum of their covalent radii plus 0.1 Å, and hollows of different stacking aren't told apart.", "search": "The learned potential PET-MAD began 18 scans and 40 guesses with the bonds half made, and refined the lowest, which it also tried at 24 other places. Another learned potential climbed from 32 copies of the lowest tops. DFT tried 2 of the lowest paths, and a lower one may exist. Moves between sites and conformers are taken to be faster than the step. One calculator jumped between all these structures, which is the likely cause of any warning on its trajectory's energy.", "known_errors": ["Against 15 barriers of small molecules on Ru, Rh, Ir and NiAl, derived from measurements (three are those of functionals that match molecular beams, one of them RPBE), the mean absolute error was 0.41 eV (46% of the mean size) in rev-vdW-DF2, 0.50 (55%) in r²SCAN+rVV10, 0.35 (39%) in optB88-vdW and 0.16 (18%) in RPBE. On average rev-vdW-DF2 put the 7 from the gas 0.56 eV (77%) too low, the 5 splittings on the surface 0.29 eV (31%) too low and the 3 recombinations 0.28 eV (22%) too high. In rev-vdW-DF2, 29 differences between them of over 0.2 eV (0.87 on average) were 58% off, and 86% had the right sign. So rev-vdW-DF2 missed our pass mark (0.2 eV and 25%, with differences under 50% off and 85% right in sign). RPBE met it. Trends between faces are barely tested. No measured case had a halogen, a precursor or a large ligand, or was on Mo or a silicide.", "A random 162 steps were searched again on PET-MAD alone, about three times as hard and from another seed. In rev-vdW-DF2 its top was over 0.1 eV lower (about 14% of a typical barrier) in 24, and that much higher in 11. Only 10 of the lower ones were converged saddles that lead to the products, and those were at most 0.5 eV lower.", "As a test of the program alone, VASP made r²SCAN+rVV10 single points on the same structures for 1099 steps of smaller fragments without spin. Its barriers differed from our DFT code's by a mean 0.004 eV (0.6% of their mean size), and by at most 0.03."], "outcome": "The top is a saddle that was converged on DFT's forces, with a negative curvature along its mode. DFT relaxations from its two sides gave the structures before and after it. Those could stop at 0.05 eV/Å, so either may be a shelf and no true minimum.", "top_above_the_reactants_eV": {"rev-vdW-DF2": 1.1, "r²SCAN+rVV10": 1.12, "optB88-vdW": 1.13, "RPBE": 1.11, "range": "0.03 eV, 3% of their mean size (0.03 eV without RPBE)"}, "reaction_energy_eV": {"rev-vdW-DF2": -0.07, "r²SCAN+rVV10": -0.17, "optB88-vdW": -0.07, "RPBE": -0.02, "range": "0.15 eV, of values near zero (0.10 eV without RPBE)", "signs": "too near zero to tell"}, "rates": {"about": "By transition-state theory, at kT/h over the highest in free energy of the top and the two sides, with no tunnelling, diffusion or count of equivalent paths. Where two fragments meet, a constant is per site, and is to be multiplied by both coverages. The adsorbate's atoms vibrate harmonically on a rigid slab, with imaginary modes and those under 50 cm⁻¹ raised to that, which understates the entropy of what is loosely bound.", "°C": [200, 300, 400], "forward": {"rev-vdW-DF2_zero_point_change_to_the_top_eV": -0.2, "rev-vdW-DF2_prefactor_over_the_top_at_300_°C_per_s": "1.4e+13", "log10_rate_constant_per_s": {"rev-vdW-DF2": [3.5, 5.2, 6.5], "r²SCAN+rVV10": [3.2, 5.0, 6.3], "optB88-vdW": [3.2, 5.0, 6.3], "RPBE": [3.4, 5.2, 6.4], "range": [0.3, 0.2, 0.2], "range_without_RPBE": [0.3, 0.2, 0.2]}}, "backward": {"rev-vdW-DF2_zero_point_change_to_the_top_eV": -0.03, "rev-vdW-DF2_prefactor_over_the_top_at_300_°C_per_s": "9.0e+12", "log10_rate_constant_per_s": {"rev-vdW-DF2": [0.8, 3.0, 4.5], "r²SCAN+rVV10": [-0.5, 1.9, 3.6], "optB88-vdW": [0.6, 2.8, 4.3], "RPBE": [1.3, 3.4, 4.8], "range": [1.8, 1.5, 1.2], "range_without_RPBE": [1.3, 1.1, 0.9]}}}, "in_rev-vdW-DF2": {"apart": {"CHNHC*": "C to 4 Ru; N to 1 Ru; C to 2 Ru", "CHNC*": "C to 4 Ru; N to 2 Ru; C to 2 Ru", "H*": "H to 3 Ru"}, "along_the_path": {"before": {"eV_against_the_top_on_the_structures_mesh": -1.09, "parting_N2–H3_Å": 1.03, "bonded": "C to 4 Ru; N to 1 Ru; C to 2 Ru"}, "top": {"eV_against_the_top_on_the_structures_mesh": 0.0, "parting_N2–H3_Å": 1.51, "bonded": "C to 4 Ru; N to 1 Ru; H to 1 Ru; C to 2 Ru"}, "after": {"eV_against_the_top_on_the_structures_mesh": -1.02, "parting_N2–H3_Å": 2.84, "bonded": "C to 4 Ru; N to 2 Ru; H to 3 Ru; C to 2 Ru"}}, "at_the_top": {"bonds_to_the_slab_Å": {"C1–Ru(s)": [2.1, 2.1, 2.18, 2.23], "N2–Ru(s)": [2.24], "H3–Ru(s)": [1.72], "C4–Ru(s)": [2.06, 2.11]}, "own_bonds_Å": {"C1–N2": 1.39, "N2–C4": 1.46, "C4–H5": 1.1}, "bader_charge_e": -0.9, "bader_charges_e": {"C1": -0.13, "N2": -0.86, "H3": 0.08, "C4": -0.06, "H5": 0.07}, "work_function_eV": {"clean": 5.2, "with_it": 5.08}, "d_band_centre_of_the_bonded_atoms_when_clean_eV": -1.38, "largest_move_of_a_slab_atom_Å": 0.09, "wavenumbers_cm-1": "1161i 240 268 332 363 385 501 555 635 649 840 1012 1132 1572 2978", "structure_Å": "C1 0.00 0.00 0.83; N2 1.03 0.31 1.72; H3 1.43 1.74 1.45; C4 2.13 -0.62 1.49; H5 2.47 -1.13 2.41; Ru(s) 1.29 1.39 -0.23; Ru(s) 1.31 -1.44 -0.26; Ru(s) -1.40 1.35 0.04; Ru(s) -1.37 -1.39 0.06; Ru(s) 3.51 -0.04 0.08"}}, "run_times": ["a search for a fragment's poses with the learned potential PET-MAD (61 atoms): 514 s on 16 vCPUs (Intel Xeon).", "a search for a step's saddles with the learned potential PET-MAD (61 atoms): 663 s on 16 vCPUs (Intel Xeon).", "rev-vdW-DF2 search for a saddle and its ends in our DFT code, with the learned potential PET-MAD choosing the steps (61 atoms): 435 s on 16 vCPUs (AMD EPYC).", "rev-vdW-DF2 relaxation of a slab in our DFT code (56 atoms): 27 s on 16 vCPUs (AMD EPYC).", "rev-vdW-DF2 single point on a slab in our DFT code, with a search for lower electronic states, 3 runs (56 to 61 atoms): 19 to 477 s each on 16 vCPUs (AMD EPYC, Intel Xeon).", "r²SCAN+rVV10 single point on a slab in our DFT code, with a search for lower electronic states, 2 runs (56 to 61 atoms): 134 to 212 s each on 16 vCPUs (AMD EPYC, Intel Xeon).", "optB88-vdW single point on a slab in our DFT code, with a search for lower electronic states, 2 runs (56 to 61 atoms): 45 to 84 s each on 16 vCPUs (AMD EPYC, Intel Xeon).", "RPBE single point on a slab in our DFT code, with a search for lower electronic states, 2 runs (56 to 61 atoms): 29 to 65 s each on 16 vCPUs (AMD EPYC, Intel Xeon).", "searches for saddles and their ends with a learned potential, and not DFT (61 atoms): 22 s on one shared H100.", "rev-vdW-DF2 force constants of an adsorbate by finite differences in our DFT code (61 atoms): 415 s on 16 vCPUs (Intel Xeon)."]}